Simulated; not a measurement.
{"formula": "Ni3(BO3)2", "space_group": "Pnnm", "property": "orbital make-up of the electronic states", "method": {"name": "r²SCAN+U (U = 2.4 eV on Ni), with Löwdin's projections of the states", "program": "our DFT code", "known_error": "In our tests on eleven compounds of Cr to Ni, VASP's U, which acts on other orbitals than our DFT code's, gave the d states 1 to 9 points more of the valence edge, in one made the lowest empty state another band's, and moved the d states' centre up by up to 0.4 eV and the anion's p down by up to 0.6 in the five where those were compared, while another choice of orbitals often changes a share by 10 to 60% of itself."}, "notes": ["Our DFT code projects the states on free atoms' orbitals, made orthogonal by Löwdin's method, and our own script averages over energy, so counts and shares are approximate.", "A shell's centre is the mean energy of the middle 80% of its filled states, over all its element's atoms, and its marks are the means around their 10% and 90% points. Its count includes its share of the bonds, so a formally empty shell has one too.", "What a shell has below the lowest energy that is counted, as in the 2s bands of N, O and F, is left out, so its count can be short.", "Energies are from the valence-band top, and states are counted down to −12 eV. A shell may have gaps between its marks, so its centre is a mean and needn't be a level. Weight in a distant band can pull a mark far out, and the centre too.", "The U lowers the filled states of the shell that it acts on and raises the empty ones, so these figures depend on its size.", "The shares of the highest filled and the lowest empty state are means over any states that are degenerate with them. Those within 0.3 eV can differ, since a flatter band nearby can outweigh that state.", "The rest of the states lies in shells that aren't named, such as most elements' outer s, or in no orbital, as between the atoms. Most metals' empty p shells aren't projected on, so their neighbours' counts and shares take in part of that weight.", "The remaining notes are on the crystal's structure and ground state.", "In our tests on oxides of divalent Mn or Ni, the gap in r²SCAN with a U was mostly too narrow, by up to 1.8 eV.", "r²SCAN+U can choose the wrong magnetic order, or give one to a crystal that really has none."], "structure": {"cell": {"a": 4.467, "b": 5.408, "c": 8.312}, "sites": [["Ni", "2a", 0, 0, 0], ["Ni", "4f", 0, 0.5, 0.1838], ["B", "4g", 0.4577, 0.254, 0], ["O", "4g", 0.2468, 0.6763, 0], ["O", "8h", 0.2007, 0.702, 0.3598]], "relaxed_in": "r²SCAN+U (U = 2.4 eV on Ni)", "starting_structure": "a measured one from the Crystallography Open Database"}, "values": {"filled_shells": {"Ni 3d": {"electrons_per_atom": 8.2, "centre_eV": -2.69, "lower_mark_eV": -5.4, "upper_mark_eV": -1.1}, "B 2p": {"electrons_per_atom": 1.0, "centre_eV": -5.68, "lower_mark_eV": -7.2, "upper_mark_eV": -2.6}, "O 2p": {"electrons_per_atom": 5.1, "centre_eV": -3.9, "lower_mark_eV": -7.0, "upper_mark_eV": -1.0}}, "shares_within_0.3_eV_of_the_valence_band_top_percent": {"O 2p": 69, "Ni 3d": 29, "B 2p": 1, "the rest": 2}, "shares_within_0.3_eV_of_the_conduction_band_bottom_percent": {"Ni 3d": 85, "O 2p": 7, "B 2p": 4, "the rest": 4}, "shares_of_the_highest_filled_state_percent": {"O 2p": 68, "Ni 3d": 29, "B 2p": 1, "the rest": 2}, "shares_of_the_lowest_empty_state_percent": {"Ni 3d": 84, "B 2p": 7, "O 2p": 5, "the rest": 4}}, "ground_state": {"method": "r²SCAN+U", "program": "our DFT code", "energy_above_hull_meV_per_atom": 0, "magnetic_order": "antiferromagnetic"}, "run_times": {"this_property": ["Our DFT code, r²SCAN+U single point with density of states (44 atoms, 80 k-points, 490-point k-mesh for the density of states, spin-polarised): 6.7 min on 16 vCPUs (AMD EPYC)."]}}